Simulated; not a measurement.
{"formula": "BiMnF5", "space_group": "C2/c", "property": "refractive index and optical absorption", "method": {"name": "r²SCAN+U by independent particles, moved to HSE06's gap, without excitons, local fields, phonons or spin–orbit coupling", "program": "dft", "known_error": "We have no test on magnets, and in our tests on 54 other crystals with direct gaps over 1.2 eV, it missed the refractive index measured below the gap by 3% on average."}, "notes": ["In a magnet one shift for all transitions is crude, and those within an ion's own shell, which colour many such crystals, are missing. If p, d or f levels of Bi form a band edge, spin–orbit coupling mixes them, which can brighten a weak or forbidden transition, though not one that parity forbids, and can shrink the spread between polarisations.", "Spin–orbit coupling, which is left out, narrows the band gap by an estimated 0.53 eV, and may move the onsets by as much.", "The onsets share the error of HSE06's gap. In our tests on 44 magnetic insulators of 3d metals, HSE06 missed the measured gap, mostly an edge of absorption, by 0.7 eV on average, and was usually too wide.", "Coordinates of k are in the reciprocal axes of the conventional cell.", "The remaining notes are on the crystal's structure and ground state.", "In our tests on five chlorides and bromides, the gap in r²SCAN with a U was up to 1.5 eV too narrow. We have tested no fluoride, whose gap may be several eV too narrow.", "With spin–orbit coupling a gap in r²SCAN+U is usually too narrow, so it needn't be nearer the real one than the gap without.", "r²SCAN+U can choose the wrong magnetic order, or give one to a crystal that really has none."], "structure": {"cell": {"a": 6.92, "b": 6.984, "c": 7.633, "beta": 95.46}, "sites": [["Bi", "4e", 0, 0.4838, 0.25], ["Mn", "4a", 0, 0, 0], ["F", "4e", 0, 0.8678, 0.25], ["F", "8f", 0.1353, 0.2293, 0.1472], ["F", "8f", 0.1931, 0.4282, 0.505]], "relaxed_in": "r²SCAN+U (U = 1.7 eV on Mn)", "starting_structure": "a calculated one from the Alexandria database"}, "values": {"refractive_index_at_long_wavelengths": 1.72, "electronic_permittivity": 2.97, "refractive_index_at_589_nm": 1.75, "refractive_index_at_589_nm_by_polarisation": {"along a": 1.72, "along b": 1.75, "perpendicular to the ab plane": 1.77}, "birefringence_at_long_wavelengths": 0.045, "birefringence_at_589_nm": 0.046, "abbe_number": 40, "onset_of_direct_absorption_at_1_per_μm_eV": 4.45, "onset_above_band_gap_eV": 0.27, "onset_of_direct_absorption_at_10_per_μm_eV": 6.07, "direct_absorption_at_589_nm_per_μm": 0, "efficiency_of_an_ideal_solar_cell_0.5_μm_thick_by_direct_absorption_percent": 0.0}, "ground_state": {"method": "r²SCAN+U", "program": "dft", "energy_above_hull_meV_per_atom": 60, "magnetic_order": "antiferromagnetic"}, "notes_on_the_results": {"notes": ["Every transition is moved up by 0.98 eV, which makes the least direct gap 4.21 eV, as in HSE06. The band gap in HSE06 is 4.18 eV, and without phonons nothing is absorbed between the two.", "The transition across r²SCAN+U's least direct gap, at the zone-boundary point k = (0.5, 0.5, 0), is forbidden or nearly so: its Kane energy 2|p|²/m is under 0.01 eV. No transition at that point up to 3.0 eV higher has a mean Kane energy of 1 eV.", "Some polarisation reaches 1 per μm at 4.39 eV, and at 4.72 eV all of them do, a spread of 0.33 eV. The first polarisation lies along b and the last at 44° from a, 90° apart.", "Up to 11 eV, the mean ε₂, smoothed by 0.1 eV, has peaks of 0.38 at 4.8 eV and 3.8 at 8.7 eV."]}, "run_times": {"this_property": ["HSE06 single point with band energies (14 atoms, 30 k-points, bands at 6 k-points, spin-polarised): 32 s on 16 vCPUs (AMD EPYC).", "r²SCAN+U single point with independent-particle optics, 2 runs (14 atoms, 216 k-points, spin-polarised): 45 s (1 k-point for the optics, 32 empty bands) and 20 min (51 empty bands, k·p interpolation between the k-points) on 16 vCPUs (AMD EPYC).", "Together these used 5.8 vCPU-hours."]}}